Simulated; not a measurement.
{"formula": "C18H12ClN5", "space_group": "P-1", "property": "effective masses", "method": {"name": "r²SCAN+rVV10 without spin–orbit coupling or phonons, as the bare bands' conductivity masses, averaged over each edge's carriers at 300 K", "program": "The DFT code and BoltzTraP2 26.3.1"}, "notes": ["A carrier's mass is the harmonic mean over directions.", "The distance to the next band is the least at one k-point, among the states within 0.1 eV of the edge.", "A density-of-states mass gives the effective density of states at 300 K, and can lie under the conductivity mass where a band isn't parabolic.", "Coordinates of k are in the reciprocal axes of the conventional cell.", "The remaining notes are on the crystal's structure and ground state.", "In a crystal of molecules, the gap in r²SCAN+rVV10 was typically 35 to 45% narrower than by G₀W₀ in our tests."], "caution": "Some of these results are doubtful; see the notes after them.", "values": {"electron_mass_mₑ": 4.0, "electron_masses_by_direction_mₑ": {"at 23° from [011]": 2.1, "at 3° from [11−1]": 5.7, "at 28° from a": 9.1}, "electron_density_of_states_mass_mₑ": 3.5, "effective_density_of_conduction_states_at_300_K_per_cm3": 1.7e+20, "conduction_bottom_at": "Γ", "distance_to_the_next_conduction_band_eV": 0.1, "hole_mass_mₑ": 12, "hole_masses_by_direction_mₑ": {"at 14° from [111]": 7.8, "at 20° from [01−1]": 14, "at 14° from a": 19}, "hole_density_of_states_mass_mₑ": 9.0, "effective_density_of_valence_states_at_300_K_per_cm3": 6.7e+20, "valence_top_at": "zone-boundary point k = (0.5, −0.5, 0)", "distance_to_the_next_valence_band_eV": 0.0}, "structure": {"cell": {"a": 8.259, "b": 8.747, "c": 11.377, "alpha": 101.29, "beta": 96.14, "gamma": 109.97}, "sites": [["C", "2i", 0.0022, 0.067, 0.2831], ["C", "2i", 0.1203, 0.8885, 0.5381], ["C", "2i", 0.0885, 0.4441, 0.862], ["C", "2i", 0.127, 0.9911, 0.65], ["C", "2i", 0.1323, 0.2248, 0.3306], ["C", "2i", 0.1273, 0.3185, 0.4438], ["C", "2i", 0.1248, 0.509, 0.7618], ["C", "2i", 0.2036, 0.3823, 0.9159], ["C", "2i", 0.2586, 0.4881, 0.4925], ["C", "2i", 0.2747, 0.5098, 0.7173], ["C", "2i", 0.3095, 0.8552, 0.0921], ["C", "2i", 0.3481, 0.8275, 0.2062], ["C", "2i", 0.354, 0.3829, 0.8716], ["C", "2i", 0.3605, 0.0201, 0.0819], ["C", "2i", 0.3893, 0.4473, 0.7708], ["C", "2i", 0.4363, 0.9645, 0.3043], ["C", "2i", 0.428, 0.7303, 0.6113], ["C", "2i", 0.4826, 0.1253, 0.2844], ["H", "2i", 0.0031, -0.0098, 0.196], ["H", "2i", -0.0282, 0.4415, 0.8975], ["H", "2i", 0.0351, 0.5553, 0.7175], ["H", "2i", 0.2186, 0.931, 0.4832], ["H", "2i", 0.2299, 0.1142, 0.6823], ["H", "2i", 0.2367, 0.2757, 0.2827], ["H", "2i", 0.2425, 0.7528, 0.0119], ["H", "2i", 0.3114, 0.702, 0.2205], ["H", "2i", 0.331, 0.0463, -0.0057], ["H", "2i", 0.4418, 0.3341, 0.9154], ["H", "2i", 0.4707, 0.9461, 0.3935], ["H", "2i", 0.5049, 0.4491, 0.733], ["N", "2i", 0.003, 0.2637, 0.5087], ["N", "2i", 0.3131, 0.5747, 0.6129], ["N", "2i", 0.3372, 0.5842, 0.4234], ["N", "2i", 0.4458, 0.1535, 0.175], ["N", "2i", 0.4429, 0.7356, 0.4976], ["Cl", "2i", 0.1584, 0.3028, 0.0425]], "relaxed_in": "r²SCAN+rVV10", "starting_structure": "a measured one from the Crystallography Open Database"}, "ground_state": {"method": "r²SCAN+rVV10", "program": "dft", "energy_above_hull_meV_per_atom": 285, "magnetic_order": "none"}, "notes_on_the_results": {"notes": ["HSE06 puts the valence top at Γ, so the holes' masses may differ from these.", "The remaining notes are on the crystal's structure and ground state.", "Its volume ends 7% smaller than in the measured structure from which it began. The calculation leaves out thermal and zero-point expansion."], "on_the_method": {"known_error": "We have no test on crystals of molecules or on bands as narrow as its electrons' and holes', whose masses depend strongly on the functional, and whose real carriers often hop as small polarons."}}, "run_times": {"this_property": ["r²SCAN+rVV10 single point with band energies, 4 runs (72 atoms, 18 k-points): from 31 s (bands at 51 k-points) to 4.9 min (bands at 320 k-points) on 16 vCPUs (Intel Xeon), summing to 9.3 min.", "BoltzTraP2, band interpolation and Boltzmann transport (72 atoms, 7 bands, 306 irreducible k-points): 2 s on 4 vCPUs (AMD EPYC).", "Together these used 2.5 vCPU-hours."]}}